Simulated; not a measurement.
{"formula": "C22H36MnN6O12", "space_group": "P-1", "property": "Bader charges", "method": {"name": "r²SCAN+rVV10, with Bader's analysis of the density", "program": "our DFT code", "known_error": "In our tests on over 100 crystals, our DFT code's and VASP's mean charges of an element differed by 0.01 e in the median, and by about 0.3 e at most, in perchlorates, where our DFT code's match a calculation with all the electrons."}, "notes": ["Sites are numbered by element in the order of the structure's list, and are given only where an element's atoms differ by 0.05 e or more.", "A Bader charge is not an oxidation state: in a salt it's usually smaller, and in an alloy it also counts how the atoms share the space.", "Our own script averages the atoms' charges, and gives any maximum of the density on a bond between two like atoms of a non-metal or metalloid to those atoms.", "The remaining notes are on the crystal's structure and ground state.", "Without a U, the gap in r²SCAN+rVV10 of a compound with moments on an open d shell can be several times too narrow.", "r²SCAN+rVV10 can choose the wrong magnetic order, or give one to a crystal that really has none."], "caution": "The crystal's structure or ground state is in some doubt; see the notes after the results.", "structure": {"cell": {"a": 7.107, "b": 9.348, "c": 10.967, "alpha": 75.06, "beta": 84.69, "gamma": 68.15}, "sites": [["N", "2i", 0.1483, 0.7436, 0.0454], ["N", "2i", 0.3137, 0.486, 0.1025], ["N", "2i", 0.3805, 0.0186, 0.6282], ["H", "2i", 0.0135, 0.6468, 0.3359], ["H", "2i", 0.0636, 0.0955, 0.6286], ["H", "2i", 0.0996, 0.5657, 0.5609], ["H", "2i", 0.0721, 0.5941, 0.7751], ["H", "2i", 0.178, 0.1089, 0.4764], ["H", "2i", 0.2104, 0.7075, 0.4925], ["H", "2i", 0.1913, 0.9205, 0.5761], ["H", "2i", 0.1971, 0.4553, 0.364], ["H", "2i", 0.2778, 0.7629, 0.2536], ["H", "2i", 0.3183, 0.1025, 0.9334], ["H", "2i", 0.3231, 0.24, 0.6678], ["H", "2i", 0.3603, 0.5039, 0.5293], ["H", "2i", 0.4037, 0.9161, 0.9531], ["H", "2i", 0.4066, 0.3774, 0.1595], ["H", "2i", 0.3806, 0.1133, 0.2519], ["H", "2i", 0.4265, 0.2203, 0.5155], ["H", "2i", 0.466, 0.5698, 0.2831], ["H", "2i", 0.4184, 0.8773, 0.3477], ["Mn", "1a", 0, 0, 0], ["C", "2i", 0.0146, 0.7822, 0.8383], ["C", "2i", 0.1324, 0.6773, 0.9508], ["C", "2i", 0.172, 0.5785, 0.3631], ["C", "2i", 0.1922, 0.0374, 0.5735], ["C", "2i", 0.2128, 0.5897, 0.4933], ["C", "2i", 0.2356, 0.5147, 0.9859], ["C", "2i", 0.259, 0.6251, 0.1358], ["C", "2i", 0.2622, 0.3876, 0.9217], ["C", "2i", 0.3057, 0.638, 0.2603], ["C", "2i", 0.4295, 0.1591, 0.615], ["C", "2i", 0.4862, 0.8832, 0.7074], ["O", "2i", -0.0083, 0.7194, 0.7505], ["O", "2i", 0.0633, 0.0729, 0.1696], ["O", "2i", 0.1795, 0.4291, 0.8144], ["O", "2i", 0.2882, 0.0122, 0.9201], ["O", "2i", 0.3622, 0.2472, 0.9782], ["O", "2i", 0.4442, 0.7612, 0.733]], "relaxed_in": "r²SCAN+rVV10", "starting_structure": "a measured one from the Crystallography Open Database"}, "values": {"mean_charges_e": {"N": -1.33, "H": 0.17, "Mn": 1.56, "C": 0.7, "O": -1.26}, "charges_of_unlike_sites_e": {"N1": -1.33, "N2": -1.36, "N3": -1.3, "H1": 0.02, "H2": 0.05, "H3": 0.02, "H4": 0.66, "H5": 0.05, "H6": 0.0, "H7": 0.07, "H8": 0.0, "H9": 0.04, "H10": 0.64, "H11": 0.07, "H12": 0.0, "H13": 0.63, "H14": 0.57, "H15": 0.09, "H16": 0.04, "H17": 0.05, "H18": 0.05, "C1": 1.7, "C2": 0.45, "C3": 0.04, "C4": 0.33, "C5": -0.01, "C6": 0.44, "C7": 1.1, "C8": 1.77, "C9": 0.04, "C10": 0.33, "C11": 1.51}, "mean_basin_volumes_Å3": {"N": 12.4, "H": 5.4, "Mn": 10.7, "C": 7.5, "O": 17.2}}, "ground_state": {"method": "r²SCAN+rVV10", "program": "our DFT code", "energy_above_hull_meV_per_atom": 125, "magnetic_order": "ferromagnetic", "kind_of_order_is_decided_in_this_method": false}, "notes_on_the_results": {"notes": ["The remaining notes are on the crystal's structure and ground state.", "Its volume ends 8% smaller than in the measured structure from which it began. The calculation leaves out thermal and zero-point expansion.", "The magnetic order is undecided, since the lowest states are too close to rank with confidence. The spins lie 7.1 Å or more apart and hardly couple, so they would be paramagnetic at all but the lowest temperatures."]}, "run_times": {"this_property": ["Our DFT code, r²SCAN+rVV10 single point with Bader charges (77 atoms, 72 k-points, spin-polarised): 4.1 min on 16 vCPUs (Intel Xeon)."]}}